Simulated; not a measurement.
{"step": "HCOOH* → HCOO* + H*", "face": "Ir(100)", "about": "Part of a network of reactions for the thermal atomic layer deposition of Ir on itself. The slab was cut from the crystal at rev-vdW-DF2's lattice (a = 3.859 Å), and is 7.7 Å thick, with its lowest 60% of atoms held. In rev-vdW-DF2 its surface energy is 22% above that of the lowest face that was tried, (111). In rev-vdW-DF2's tests of this slab with Cl, CO and an adatom, a finer k-mesh than the energies' moved an energy of adsorption by up to 0.009 eV (0.5%), a wider cell (where the site was the same) by 0.02 eV (0.9%), and more held layers by 0.06 eV (3.3%), where the percentages are of those energies' mean size. This face is as it was cut. A real clean Ir(100) takes on a denser, nearly hexagonal top layer, which many adsorbates undo, and which wasn't calculated.", "method": "Plane-wave PAW DFT in our DFT code. rev-vdW-DF2 made the structures and vibrations, from starts that learned potentials proposed, and r²SCAN+rVV10, optB88-vdW and RPBE are single points on those structures. optB88-vdW is close kin to rev-vdW-DF2, so their agreement shows little, and RPBE has no dispersion, so it binds large fragments too weakly. A star marks what is adsorbed. Each fragment is alone in its cell on a clean face, where a film that grows is crowded and rough. Energies are electronic, with no zero-point energy unless they say so. The slab is Ir80, with its lowest 48 atoms held, in a cell of 1.19 nm² by 25 Å, with a dipole correction. Its k-mesh is 2×2 shifted for structures and 3×3 shifted for energies, which are extrapolated from a Gaussian smearing of 0.2 eV. Each energy had a search for lower electronic states. rev-vdW-DF2's also tested for a magnet, and the other methods have spin only where it found one. Wavenumbers are with the slab held still, so by the reduced mass the stretch of a bond to one of its atoms is too low, by up to about half where that atom is much the lighter. Reactants and products are each at their lowest found, and apart, from runs that aren't among those timed here. Free molecules and solids were relaxed in rev-vdW-DF2 too, in cells and meshes of their own, and each method has one cutoff for them and the slab. Atoms count as bonded within 1.22 times the sum of their covalent radii plus 0.1 Å, and hollows of different stacking aren't told apart.", "search": "The learned potential PET-MAD began 18 scans and 40 guesses with the bonds half made, and refined the lowest, which it also tried at 24 other places. Another learned potential climbed from 32 copies of the lowest tops. DFT tried 2 of the lowest paths, and a lower one may exist. Moves between sites and conformers are taken to be faster than the step. One calculator jumped between all these structures, which is the likely cause of any warning on its trajectory's energy.", "known_errors": ["Against 15 barriers of small molecules on Ru, Rh, Ir and NiAl, derived from measurements (three are those of functionals that match molecular beams, one of them RPBE), the mean absolute error was 0.41 eV (46% of the mean size) in rev-vdW-DF2, 0.50 (55%) in r²SCAN+rVV10, 0.35 (39%) in optB88-vdW and 0.16 (18%) in RPBE. On average rev-vdW-DF2 put the 7 from the gas 0.56 eV (77%) too low, the 5 splittings on the surface 0.29 eV (31%) too low and the 3 recombinations 0.28 eV (22%) too high. In rev-vdW-DF2, 29 differences between them of over 0.2 eV (0.87 on average) were 58% off, and 86% had the right sign. So rev-vdW-DF2 missed our pass mark (0.2 eV and 25%, with differences under 50% off and 85% right in sign). RPBE met it. Trends between faces are barely tested. No measured case had a halogen, a precursor or a large ligand, or was on Mo or a silicide.", "A random 162 steps were searched again on PET-MAD alone, about three times as hard and from another seed. In rev-vdW-DF2 its top was over 0.1 eV lower (about 14% of a typical barrier) in 24, and that much higher in 11. Only 10 of the lower ones were converged saddles that lead to the products, and those were at most 0.5 eV lower.", "As a test of the program alone, VASP made r²SCAN+rVV10 single points on the same structures for 1099 steps of smaller fragments without spin. Its barriers differed from our DFT code's by a mean 0.004 eV (0.6% of their mean size), and by at most 0.03."], "outcome": "The top is a saddle that was converged on DFT's forces, with a negative curvature along its mode. DFT relaxations from its two sides gave the structures before and after it. Those could stop at 0.05 eV/Å, so either may be a shelf and no true minimum.", "top_above_the_reactants_eV": {"rev-vdW-DF2": 0.33, "r²SCAN+rVV10": 0.35, "optB88-vdW": 0.3, "RPBE": 0.32, "range": "0.05 eV, 15% of their mean size (0.05 eV without RPBE)"}, "top_above_the_free_molecule_eV": {"rev-vdW-DF2": -0.52, "r²SCAN+rVV10": -0.7, "optB88-vdW": -0.57, "RPBE": 0.12, "range": "0.82 eV, 172% of their mean size (0.18 eV without RPBE)", "signs": "differ, but only by RPBE's"}, "reaction_energy_eV": {"rev-vdW-DF2": -0.8, "r²SCAN+rVV10": -0.95, "optB88-vdW": -0.8, "RPBE": -0.62, "range": "0.33 eV, 42% of their mean size (0.15 eV without RPBE)", "signs": "agree"}, "rates": {"about": "By transition-state theory, at kT/h over the highest in free energy of the top and the two sides, with no tunnelling, diffusion or count of equivalent paths. Where two fragments meet, a constant is per site, and is to be multiplied by both coverages. The adsorbate's atoms vibrate harmonically on a rigid slab, with imaginary modes and those under 50 cm⁻¹ raised to that, which understates the entropy of what is loosely bound.", "°C": [200, 300, 400], "forward": {"rev-vdW-DF2_zero_point_change_to_the_top_eV": -0.14, "rev-vdW-DF2_prefactor_over_the_top_at_300_°C_per_s": "3.9e+12", "log10_rate_constant_per_s": {"rev-vdW-DF2": [10.6, 11.0, 11.3], "r²SCAN+rVV10": [10.3, 10.7, 11.1], "optB88-vdW": [10.9, 11.2, 11.5], "RPBE": [10.6, 11.0, 11.3], "range": [0.6, 0.5, 0.4], "range_without_RPBE": [0.6, 0.5, 0.4]}}, "backward": {"rev-vdW-DF2_zero_point_change_to_the_top_eV": -0.04, "rev-vdW-DF2_prefactor_over_the_top_at_300_°C_per_s": "3.2e+13", "log10_rate_constant_per_s": {"rev-vdW-DF2": [1.9, 4.0, 5.4], "r²SCAN+rVV10": [0.0, 2.4, 4.1], "optB88-vdW": [2.2, 4.2, 5.7], "RPBE": [3.8, 5.6, 6.8], "range": [3.8, 3.2, 2.7], "range_without_RPBE": [2.2, 1.8, 1.6]}}, "from_the_gas": {"about": "Of an ideal gas that is trapped at every collision, and then either leaves or takes this step, on 15 sites a nm².", "collisions_per_site_and_s_at_10_Pa": [12000.0, 11000.0, 10000.0], "log10_chance_per_collision": {"rev-vdW-DF2": [0.0, 0.0, 0.0], "r²SCAN+rVV10": [0.0, 0.0, 0.0], "optB88-vdW": [0.0, 0.0, 0.0], "RPBE": [-4.1, -4.0, -3.8], "range": [4.1, 4.0, 3.8], "range_without_RPBE": [0.0, 0.0, 0.0]}}}, "in_rev-vdW-DF2": {"apart": {"HCOOH*": "O to 1 Ir", "H*": "H to 2 Ir", "HCOO*": "O to 1 Ir (×2)"}, "along_the_path": {"before": {"eV_against_the_top_on_the_structures_mesh": -0.3, "parting_O4–H5_Å": 1.04, "bonded": "O to 1 Ir"}, "top": {"eV_against_the_top_on_the_structures_mesh": 0.0, "parting_O4–H5_Å": 1.85, "bonded": "O to 1 Ir; H to 1 Ir"}, "after": {"eV_against_the_top_on_the_structures_mesh": -1.08, "parting_O4–H5_Å": 3.87, "bonded": "O to 1 Ir (×2); H to 1 Ir"}}, "at_the_top": {"bonds_to_the_slab_Å": {"O1–Ir(s)": [2.04], "H5–Ir(s)": [1.62]}, "own_bonds_Å": {"O1–C2": 1.31, "C2–H3": 1.11, "C2–O4": 1.23}, "bader_charge_e": -0.42, "bader_charges_e": {"O1": -1.04, "C2": 1.57, "H3": 0.08, "O4": -1.1, "H5": 0.07}, "work_function_eV": {"clean": 5.81, "with_it": 5.78}, "d_band_centre_of_the_bonded_atoms_when_clean_eV": -2.02, "largest_move_of_a_slab_atom_Å": 0.1, "wavenumbers_cm-1": "92i 59 81 153 202 256 372 436 707 960 1156 1311 1571 1960 2882", "structure_Å": "O1 0.00 0.00 2.11; C2 -0.43 0.76 3.09; H3 -0.27 0.25 4.06; O4 -0.94 1.87 3.05; H5 -0.39 2.87 1.60; Ir(s) -0.11 0.25 0.10; Ir(s) -0.11 3.00 0.01"}}, "notes": ["No barrier was sought between the gas and its adsorbed state."], "run_times": ["a search for a fragment's poses with the learned potential PET-MAD (85 atoms): 775 s on 16 vCPUs (Intel Xeon).", "a search for a step's saddles with the learned potential PET-MAD (85 atoms): 1,477 s on 16 vCPUs (AMD EPYC).", "rev-vdW-DF2 search for a saddle and its ends in our DFT code, with the learned potential PET-MAD choosing the steps, 2 runs (85 atoms): 510 to 1,142 s each on 16 vCPUs (AMD EPYC, Intel Xeon).", "rev-vdW-DF2 relaxation of a slab in our DFT code (80 atoms): 58 s on 16 vCPUs (Intel Xeon).", "rev-vdW-DF2 single point on a slab in our DFT code, with a search for lower electronic states, 3 runs (80 to 85 atoms): 29 to 951 s each on 16 vCPUs (AMD EPYC, Intel Xeon).", "r²SCAN+rVV10 single point on a slab in our DFT code, with a search for lower electronic states, 2 runs (80 to 85 atoms): 193 to 219 s each on 16 vCPUs (AMD EPYC).", "optB88-vdW single point on a slab in our DFT code, with a search for lower electronic states, 2 runs (80 to 85 atoms): 49 to 195 s each on 16 vCPUs (AMD EPYC, Intel Xeon).", "RPBE single point on a slab in our DFT code, with a search for lower electronic states, 2 runs (80 to 85 atoms): 56 to 161 s each on 16 vCPUs (AMD EPYC, Intel Xeon).", "searches for saddles and their ends with a learned potential, and not DFT (85 atoms): 8 s on one shared H100.", "rev-vdW-DF2 force constants of an adsorbate by finite differences in our DFT code (85 atoms): 618 s on 16 vCPUs (AMD EPYC)."]}